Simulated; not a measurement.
{"formula": "NaTbGeO4", "space_group": "Pnma", "property": "elastic stiffness", "method": {"name": "r²SCAN, from the stresses under strains of about 1% with the atoms relaxed, at 0 K", "program": "our DFT code", "known_error": "In our tests of r²SCAN on semiconductors and insulators without moments, the bulk modulus was typically 6% from the measured one (167 crystals), and the shear modulus 4%, mostly too high (57)."}, "notes": ["The constants are the independent ones, in Voigt's notation, with x along a and y in the plane of a and b.", "The first three moduli are a polycrystal's, as Hill's means of Reuss's and Voigt's bounds, and they give the sound speeds and the Debye temperature. The hydrostatic bulk modulus is a single crystal's, in the limit of zero pressure. The minimum conductivity is Cahill's estimate of what vibrations alone would carry in the same solid fully disordered, at high temperature, and isn't the crystal's.", "An elastically stable crystal can still have unstable vibrations.", "With 4f held in the core, any softening from those electrons' order or their response to a strain is left out. In our tests on 19 such crystals of trivalent lanthanides, eight of them elements, the bulk modulus was typically 4% from the measured one.", "The remaining notes are on the crystal's structure and ground state.", "Tb is calculated as trivalent, with its 4f electrons held in the core, so their moment and levels are left out. Its PAW file is pslibrary's, regenerated with an added f projector that was set by agreement with VASP.", "Tb's filled 4f level can really lie above the anions' bands, and narrow the gap greatly.", "The gap in r²SCAN is usually too narrow, unless a real 4f level lies inside it."], "values": {"bulk_modulus_GPa": 96.0, "shear_modulus_GPa": 47.3, "young_modulus_GPa": 122, "poisson_ratio": 0.29, "elastically_stable": true, "elastic_constants_GPa": {"C11": 164, "C12": 64.5, "C13": 69.3, "C22": 154, "C23": 59.3, "C33": 161, "C44": 43.0, "C55": 50.4, "C66": 48.3}, "density_g_per_cm3": 5.41, "hydrostatic_bulk_modulus_GPa": 95.9, "bulk_modulus_bounds_GPa": [95.9, 96.1], "shear_modulus_bounds_GPa": [47.2, 47.4], "universal_anisotropy_index": 0.02, "bulk_over_shear_modulus": 2.03, "young_moduli_along_x_y_z_GPa": [122, 121, 123], "linear_compressibilities_along_x_y_z_per_TPa": [3.14, 3.84, 3.45], "longitudinal_sound_speed_km_per_s": 5.42, "transverse_sound_speed_km_per_s": 2.96, "mean_sound_speed_km_per_s": 3.3, "debye_temperature_K": 408, "minimum_lattice_thermal_conductivity_W_per_m_K": 1.1}, "structure": {"cell": {"a": 11.459, "b": 6.47, "c": 5.274}, "sites": [["Na", "4a", 0, 0, 0], ["Tb", "4c", 0.2223, 0.25, 0.4973], ["Ge", "4c", 0.4038, 0.25, 0.0574], ["O", "4c", 0.0453, 0.25, 0.3212], ["O", "4c", 0.3908, 0.25, 0.7309], ["O", "8d", 0.1723, 0.543, 0.7093]], "relaxed_in": "r²SCAN", "starting_structure": "a calculated one from the Materials Project"}, "ground_state": {"method": "r²SCAN", "program": "our DFT code", "energy_above_hull_meV_per_atom": 0, "magnetic_order_without_4f_moments": "none"}, "run_times": {"this_property": ["Our DFT code, r²SCAN relaxation in a fixed cell for the elastic constants, 7 runs (28 atoms, 48 k-points): from 14 s (2 steps) to 25 s (5 steps) on 16 vCPUs (AMD EPYC), summing to 2.6 min."]}}